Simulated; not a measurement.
{"title": "Diffusion of Re through hexagonal MoC, by Mo vacancies", "series": ["Guests in hexagonal MoC, on the Mo site", "Re in conducting carbides, on a metal's site"], "method": "Plane-wave PAW DFT in our DFT code, in a neutral periodic cell of the ideal crystal, of fixed size, at 0 K, with no zero-point energy or spin–orbit coupling. The learned potential PET-OMat-S 1.0 proposed starting structures, and gives none of the values. r²SCAN relaxed them with quicker settings: a 2×2×2 k-mesh, a smearing of 0.2 eV, coarser grids, larger cores for a host's late metals, and plane waves that fade out around 390 eV. r²SCAN's energies are single points at those structures, on a 6×6×6 mesh (interpolated from a coarser one) with that cutoff at 450 eV and a search for lower electronic and magnetic states, and are extrapolated from a smearing of 0.1 eV to none. PBEsol, RPBE and optB86b-vdW gave single points on the coarse mesh, with spin only where r²SCAN has moments and with those structures stretched to each one's own lattice, and take r²SCAN's correction for the mesh.", "search": "The potential found 23 forms and tried 80 paths between them. r²SCAN then made 15 relaxations, screened the saddles that could matter by single points, and made 4 climbing-image elastic bands, from bent starts. No saddle's vibrations were calculated. The search allows one vacancy, within 5.1 Å of the guest, and at most one host atom on a wrong site, so it leaves out clusters of vacancies. This is diffusion through the perfect lattice, while in a real film grain boundaries are often much faster.", "definitions": "The migration barrier is the highest saddle of the lowest path found on which the guest can travel without end, over the defect's lowest form. The pair has to travel as a whole, so the vacancy must also get round the guest, or leave it and come back. A binding energy is positive where the two attract. The activation energies are the highest saddle over the lone guest on its site, with and without the cost of making the vacancy, and hold at low temperature while few guests are paired. But where a vacancy costs less than the binding energy, most guests on these sites are paired in equilibrium, so the one with equilibrium vacancies counts from the pair, and equals the migration barrier. Clusters aren't allowed for. A guest that prefers another sort of site has to pay that difference too. A removed host atom goes to a reservoir at either of two limits. Each is where the host meets that pure element (body-centred cubic Mo; diamond) or, if that comes first, where the other element's vacancies cost nothing. Each method has its own limits, which are named as in r²SCAN. These are outer bounds, which ignore antisites, the host's other compounds and any that the guest would form. A relaxation volume is by how much the defect would swell the crystal at a fixed shape (which the bulk modulus also assumes), and directions are on the conventional cell's three axes.", "known_errors": "Against measurements, the main method's activation energies with equilibrium vacancies, taken at a pure element's chemical potential or midway between the two and not at these records' narrower limits, were 51% off on average (2.25 eV, and at worst 101% too high, for Mo in MoSi₂) for 10 cases in TiC, ZrC, NbC, NiAl, MoSi₂, TiSi₂, CoSi₂ and TiN, and 9 were too high. That misses our mark for the values. The other functionals erred alike. The cell's size and the search's limits explain a part. The rest, which wasn't tested, is probably that real samples are off stoichiometry, and diffuse by clusters of defects or along boundaries. So diffusion in a real film may be many decades faster. The barrier wasn't checked apart from the other terms. In tests, a final mesh 1.6 times as dense moved 9 barriers by 0.01 eV on average (0.4% of their size, and 0.03 eV at most), and 21 vacancies' formation energies by 0.03 eV on average (1.4% of their size, and 0.13 eV at most). Cells of twice the size moved 14 barriers by 0.09 eV on average (3.0% of their size, and 0.39 eV at most), and 12 vacancies' formation energies by 0.07 eV on average (2.3% of their size, and 0.29 eV at most). VASP in our DFT code's place moved 7 barriers by 0.01 eV on average (0.3% of their size, and 0.02 eV at most), and 4 vacancies' formation energies by 0.01 eV on average (0.3% of their size, and 0.02 eV at most). The search can miss a lower path or form. Of 53 routes that a test searched again, twice as hard and with other potentials, 4 ended with a saddle or a resting form over 0.1 eV lower, and 2 with one that much higher, by up to 23% of the barrier. Binding energies are less sure in proportion. The denser mesh moved 7 of them by 0.03 eV on average (9% of their size, and 0.06 eV at most), and the larger cells moved 10 by 0.04 eV (10%, and 0.14 eV at most).", "doubts": ["Some of these results are doubtful; see the notes after them."], "host": {"name": "hexagonal MoC", "structure": "WC type", "space_group": "P-6m2 (187)", "r²SCAN lattice constants, Å": [2.912, 2.912, 2.817], "r²SCAN bulk modulus, GPa": 365, "supercell": "128 sites, at least 11.27 Å from their images", "formation energy, eV per atom": {"r²SCAN": -0.21, "PBEsol": -0.23, "RPBE": -0.18, "optB86b-vdW": -0.23}, "r²SCAN mean Bader charges, e": {"Mo": 1.34, "C": -1.34}, "r²SCAN chemical potentials, in eV from the pure elements'": {"Mo-rich": {"Mo": 0.0, "C": -0.43}, "C-rich": {"Mo": -0.43, "C": 0.0}}}, "values": {"migration barrier, eV": {"r²SCAN": 3.32, "PBEsol": 3.49, "RPBE": 3.17, "optB86b-vdW": 3.35}, "vacancy's formation energy, eV": {"against pure Mo": {"r²SCAN": 5.99, "PBEsol": 6.28, "RPBE": 5.59, "optB86b-vdW": 6.09}, "Mo-rich": {"r²SCAN": 5.99, "PBEsol": 6.28, "RPBE": 5.59, "optB86b-vdW": 6.09}, "C-rich": {"r²SCAN": 5.56, "PBEsol": 5.83, "RPBE": 5.22, "optB86b-vdW": 5.64}}, "activation energy with equilibrium vacancies, eV": {"Mo-rich": {"r²SCAN": 9.24, "PBEsol": 9.7, "RPBE": 8.68, "optB86b-vdW": 9.35}, "C-rich": {"r²SCAN": 8.81, "PBEsol": 9.25, "RPBE": 8.31, "optB86b-vdW": 8.9}}, "binding energy of the lowest pair, eV": {"r²SCAN": 0.07, "PBEsol": 0.07, "RPBE": 0.07, "optB86b-vdW": 0.08}, "activation energy at a fixed concentration of vacancies, eV": {"r²SCAN": 3.25, "PBEsol": 3.42, "RPBE": 3.09, "optB86b-vdW": 3.27}, "r²SCAN binding energy of a pair 5.04 Å apart, partly with the quicker settings, eV": 0.03, "the path's highest hop that moves the guest": {"in which": "the guest moves 2.69 Å", "its top over the lowest pair, eV": {"r²SCAN": 3.32, "PBEsol": 3.49, "RPBE": 3.16, "optB86b-vdW": 3.35}}, "directions": "That barrier is for travel along [0 0 1] or any equivalent. A vacancy that goes further than 5.1 Å from the guest wasn't tried, and might open more directions at that barrier.", "migration barrier in all three dimensions (an upper bound), eV": {"r²SCAN": 4.05, "PBEsol": 4.18, "RPBE": 3.9, "optB86b-vdW": 4.05}, "agreement": "r²SCAN, PBEsol, RPBE and optB86b-vdW put the migration barrier from 3.17 to 3.49 eV, a spread of 10% of r²SCAN's value."}, "rates": {"about": "Each is log₁₀ of a rate in s⁻¹, as ν exp(−E/kT) with that functional's energy. ν is 3.5 THz, the frequency in a sine-shaped well of the limiting hop's r²SCAN height, length and mass. That leaves out the entropy and the number of equivalent hops, which can add two or more decades, and an error of 0.1 eV is 0.75 decades at 400 °C.", "one pair's passages over the highest saddle": {"100 °C": {"r²SCAN": -32.4, "PBEsol": -34.6, "RPBE": -30.2, "optB86b-vdW": -32.7}, "400 °C": {"r²SCAN": -12.3, "PBEsol": -13.6, "RPBE": -11.2, "optB86b-vdW": -12.5}, "800 °C": {"r²SCAN": -3.1, "PBEsol": -3.8, "RPBE": -2.3, "optB86b-vdW": -3.2}}}, "the lowest form, in r²SCAN": {"form": "The guest is on a site of Mo, 0.06 Å from its centre. Empty site: Mo (2.8 Å from the guest).", "guest's nearest atoms' distances, Å": {"C": [2.16, 2.16, 2.16, 2.2, 2.2, 2.2]}, "guest's Bader charge, e": 1.12, "guest's Bader volume, Å³": 12.8, "guest's moment, μB": 0.0, "relaxation volume, Å³": -3.4, "atoms around the guest (x y z from it, Å)": "C 0.00 1.74 -1.27; C 1.51 -0.87 -1.27; C -1.51 -0.87 -1.27; C -1.43 -0.83 1.44; C 1.43 -0.83 1.44; C 0.00 1.66 1.44; Mo 0.00 0.00 2.90; Mo -2.91 0.00 0.06; Mo 1.45 2.52 0.06; Mo -1.45 2.52 0.06; Mo -1.46 -2.52 0.06; Mo 2.91 0.00 0.06; Mo 1.46 -2.52 0.06"}, "the highest saddle, in r²SCAN": {"on a hop in which": "the guest moves 2.69 Å", "guest's nearest atoms' distances, Å": {"C": [1.93, 1.93, 1.93]}, "guest's Bader charge, e": 1.0, "guest's Bader volume, Å³": 16.7, "guest's moment, μB": 0.64, "relaxation volume, Å³": 1.7, "atoms around the guest (x y z from it, Å)": "C 1.67 -0.96 -0.03; C -1.67 -0.96 -0.03; C 0.00 1.93 -0.03; Mo 1.46 -2.51 1.38; Mo -1.46 -2.51 1.38; Mo 2.91 0.00 1.38; Mo 1.45 2.53 1.38; Mo -2.91 0.00 1.38; Mo -1.45 2.53 1.38; Mo 1.46 -2.51 -1.45; Mo -1.46 -2.51 -1.45; Mo 2.91 0.00 -1.45; Mo 1.44 2.53 -1.45; Mo -2.91 0.00 -1.45; Mo -1.45 2.53 -1.45; C 0.00 -3.38 -0.03; C 1.56 -0.89 2.87; C -1.56 -0.89 2.87; C 2.93 1.70 -0.03; C 0.00 1.80 2.87; C -2.93 1.70 -0.03; C 1.55 -0.89 -2.93"}, "path": {"about": "Energies here are r²SCAN's with the quicker settings, over form A, which is the lowest with the final ones. These hops can be repeated without end, and each round advances the guest by 2.82 Å along [0 0 1] on average.", "forms": {"A": {"energy, eV": 0.0, "form": "The guest is on a site of Mo, 0.06 Å from its centre. Empty site: Mo (2.8 Å from the guest)."}, "B": {"energy, eV": 0.02, "form": "The guest is on a site of Mo, 0.01 Å from its centre. Empty site: Mo (4.1 Å from the guest)."}, "C": {"energy, eV": 0.2, "form": "The guest is on a site of Mo, 0.01 Å from its centre. Empty site: Mo (2.9 Å from the guest)."}}, "hops": [{"from": "A", "to": "B", "in which": "an atom of Mo moves 2.85 Å", "top, eV": 3.28}, {"from": "B", "to": "C", "in which": "an atom of Mo moves 2.62 Å", "top, eV": 3.12}, {"from": "C", "to": "B", "in which": "an atom of Mo moves 2.62 Å", "top, eV": 3.12}, {"from": "B", "to": "A", "in which": "an atom of Mo moves 2.85 Å", "top, eV": 3.28}, {"from": "A", "to": "A", "in which": "the guest moves 2.69 Å", "top, eV": 3.44}]}, "notes_on_the_results": {"doubts": ["The final run for the highest saddle fell 0.09 eV into another electronic or magnetic state, and the atoms weren't relaxed again."]}, "run_times": ["r²SCAN relaxation of the perfect supercell, in our DFT code (128 atoms): 54 s on 16 vCPUs (AMD EPYC).", "r²SCAN single points at the full cutoff, on the fine mesh with a search for lower electronic states, and on the coarse mesh, in our DFT code, 2 runs (127 to 128 atoms): 450 to 935 s each on 16 vCPUs (AMD EPYC, Intel Xeon).", "single points in PBEsol, RPBE, optB86b-vdW, in our DFT code, 2 runs (127 to 128 atoms): 96 to 112 s each on 8 vCPUs (AMD EPYC).", "relaxations of a reference crystal or molecule in each functional, in our DFT code, 8 runs (1 to 8 atoms): 5 to 15 s each on 8 vCPUs (AMD EPYC).", "a search for forms and paths with the learned potential PET-OMat-S 1.0, which only proposes structures (127 atoms): 1,771 s on 8 vCPUs (AMD EPYC).", "a stretch of the search for the lowest path, which is many r²SCAN relaxations and elastic bands, in our DFT code (127 atoms): 101 s on one H100.", "r²SCAN single points at the full cutoff, on the fine mesh with a search for lower electronic states, and on the coarse mesh, in our DFT code, 6 runs (127 to 128 atoms): 30 to 40 s each on one H100.", "single points in PBEsol, RPBE, optB86b-vdW, in our DFT code, 2 runs (127 to 128 atoms): 16 to 68 s each on one H100.", "a search for single sites' forms with the learned potential PET-OMat-S 1.0, which only proposes structures, 2 runs (127 to 128 atoms): 39 to 419 s each on 4 vCPUs (AMD EPYC, Intel Xeon).", "r²SCAN relaxations of one site, in our DFT code, 2 runs (127 to 128 atoms): 188 to 503 s each on 8 vCPUs (AMD EPYC, AMD EPYC 9755)."]}